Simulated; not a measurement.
{"formula": "Hf2TiNi2Pd2As4", "space_group": "Pm", "property": "electric field gradients and quadrupole couplings", "method": {"name": "r²SCAN", "program": "our DFT code", "known_error": "In our tests on 74 crystals, 83 quadrupole couplings of various elements lay typically 10% from the measured ones, and within 25% four times in five, though small ones can be far off."}, "notes": ["The gradients are for atoms at rest. Vzz is the tensor's principal value of largest size. A coupling is the size of eQVzz/h, for the isotope's tabulated quadrupole moment Q (Stone, IAEA, INDC(NDS)-0833, 2021). A site's number counts its element's sites in the structure's order.", "Spin–orbit coupling is left out, which can move the gradients at and beside Hf. In our tests it moved some heavy elements' by next to nothing, and Bi's in Bi₂Se₃ by over half."], "caution": "Some of these results are doubtful; see the notes after them.", "structure": {"cell": {"a": 6.422, "b": 3.801, "c": 7.469, "beta": 91.03}, "sites": [["Hf", "1a", 0, 0, 0], ["Hf", "1b", 0.4389, 0.5, 0.5053], ["Ti", "1a", 0.5085, 0, 0.8797], ["Ni", "1b", 0.3385, 0.5, 0.1335], ["Ni", "1b", 0.821, 0.5, 0.7511], ["Pd", "1a", 0.1209, 0, 0.6224], ["Pd", "1a", 0.606, 0, 0.2571], ["As", "1a", 0.205, 0, 0.3003], ["As", "1a", 0.7269, 0, 0.5843], ["As", "1b", 0.2272, 0.5, 0.8293], ["As", "1b", 0.7164, 0.5, 0.0569]], "relaxed_in": "r²SCAN", "starting_structure": "a calculated one from the Open Quantum Materials Database"}, "values": {"sites": {"Hf1": {"Vzz_1e21_V_per_m2": -6.49, "asymmetry": 0.3, "isotope": "177Hf", "quadrupole_coupling_size_MHz": 528, "highest_NQR_line_MHz": 112}, "Hf2": {"Vzz_1e21_V_per_m2": 10.1, "asymmetry": 0.77, "isotope": "177Hf", "quadrupole_coupling_size_MHz": 826, "highest_NQR_line_MHz": 166}, "Ti": {"Vzz_1e21_V_per_m2": -1.27, "asymmetry": 0.64, "isotope": "49Ti", "quadrupole_coupling_size_MHz": 7.59, "highest_NQR_line_MHz": 1.56}, "Ni1": {"Vzz_1e21_V_per_m2": 3.41, "asymmetry": 0.29, "isotope": "61Ni", "quadrupole_coupling_size_MHz": 13.4, "highest_NQR_line_MHz": 6.77}, "Ni2": {"Vzz_1e21_V_per_m2": 1.63, "asymmetry": 0.06, "isotope": "61Ni", "quadrupole_coupling_size_MHz": 6.39, "highest_NQR_line_MHz": 3.2}, "Pd1": {"Vzz_1e21_V_per_m2": null}, "Pd2": {"Vzz_1e21_V_per_m2": null}, "As1": {"Vzz_1e21_V_per_m2": -13.4, "asymmetry": 0.81, "Vzz_axis": "towards a neighbouring Hf", "isotope": "75As", "quadrupole_coupling_size_MHz": 100, "highest_NQR_line_MHz": 55.4}, "As2": {"Vzz_1e21_V_per_m2": -4.66, "asymmetry": 0.07, "Vzz_axis": "along b", "isotope": "75As", "quadrupole_coupling_size_MHz": 35.0, "highest_NQR_line_MHz": 17.5}, "As3": {"Vzz_1e21_V_per_m2": 6.63, "asymmetry": 0.4, "Vzz_axis": "at 23° to its shortest bond (to Ni)", "isotope": "75As", "quadrupole_coupling_size_MHz": 49.8, "highest_NQR_line_MHz": 25.6}, "As4": {"Vzz_1e21_V_per_m2": 10.4, "asymmetry": 0.39, "Vzz_axis": "towards a neighbouring Ni", "isotope": "75As", "quadrupole_coupling_size_MHz": 78.2, "highest_NQR_line_MHz": 40.1}}}, "ground_state": {"method": "r²SCAN", "program": "our DFT code", "energy_above_hull_meV_per_atom": 24, "magnetic_order": "none"}, "notes_on_the_results": {"notes": ["In 10²¹ V/m², Vzz comes out as −4.77 (asymmetry 0.61) at Pd1 and −3.44 (asymmetry 0.28) at Pd2. That isn't given as a value, since it's what is left of large parts that cancel, on which our codes have disagreed.", "By Löwdin's projections, As1's p orbital along the axis of Vzz holds 1.35 electrons, and the two across it 1.22 each on average; As3's p orbital along the axis of Vzz holds 1.28 electrons, and the two across it 1.32 each on average; As4's p orbital along the axis of Vzz holds 1.24 electrons, and the two across it 1.33 each on average. These counts move charge from anions to cations, so they compare only between sites with like neighbours, and to about 0.03 electron. In our tests an imbalance of under 0.2 electron followed the gradient poorly.", "The gradient at Ni1 and Ni2 is less sure than the known error says. In our repeats of gradients over 0.3 × 10²¹ V/m² that passed our other checks, our DFT code's and VASP's sizes differed by over a quarter at 17 of 48 sites of Ni and 12 of 44 of Ir, against 4% of all others.", "At Hf1, Hf2, Ti, Ni1 and Ni2, a coarser mesh of k-points may change the gradient by up to a quarter, or by 0.04 × 10²¹ V/m² where it is small.", "Where the asymmetry is near 1, Vzz's sign and axis say little."]}, "run_times": {"this_property": ["Our DFT code, r²SCAN single point with electric field gradients, 2 runs (11 atoms): 36 s (480 k-points) and 66 s (1,008 k-points) on 16 vCPUs (Intel Xeon).", "Our DFT code, r²SCAN single point (11 atoms, 480 k-points): 53 s on 16 vCPUs (Intel Xeon).", "Together these used 41 vCPU-minutes."]}}